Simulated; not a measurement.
{"formula": "Ni2FeSbO6", "space_group": "R3", "property": "lattice thermal conductivity", "of": {"temperature_K": 300}, "method": {"name": "the phonons' Boltzmann equation with three-phonon, four-phonon and isotope scattering but none by spins, and wave-like tunnelling between branches, on forces from r²SCAN+U", "program": "The DFT code, phono3py 4.13 and FourPhonon 1.3, with our own scripts for the force constants", "known_error": "In our test of r²SCAN near 300 K on 44 crystals that are bonded in three dimensions, it lay typically 13% above single crystals' measured values and 50% above polycrystals', and one in ten was off by a factor of 2. None of those was a metal or a magnet, or held hydrogen."}, "notes": ["The conductivity is a mean over directions, for the perfect lattice as it is at 0 K, whether or not that survives to this temperature.", "The force constants were fitted to the forces in 70 randomly displaced supercells, with Born charges found by perturbation theory with PBEsol+U, on the crystal as relaxed in that, with a U of 3.5 eV on Fe and 6.2 eV on Ni.", "The forces are those of the antiferromagnetic state that was calculated, at 0 K. Heat that the spins carry is left out, and so is their scattering of phonons. That scattering would lower the lattice's part, above all where the spins are disordered. In our test at 300 K, MnF₂, MnO and MnTe, and NiO and Fe₂O₃ with a U, came out at 0.7 to 1.4 times their measured conductivities, but Cr₂O₃ at 3.4 times.", "The strongest bonds set the cubic forces' share, which says little of a loosely held atom.", "The carriers' medians are weighted by the heat that each mode carries, and that of the free path needn't be the product of the other two. These medians follow whichever modes still carry the heat, so more scattering can raise them.", "Branches are counted from the lowest at each wavevector.", "The phonons' mesh has 1,089 wavevectors, and a listed mode's share of the heat is that of all its equivalent wavevectors together. The modes nearest Γ also stand for the longer waves that the mesh misses, so their shares, and those of the lowest frequencies, depend on the mesh.", "Tunnelling between branches is in the conductivity, and is left out of the shares of the heat and of the medians.", "The crystal is taken as perfectly ordered, and any mixing of its elements on one kind of site, as in a solid solution, would usually lower the conductivity, and greatly if their masses differ widely.", "An element's sites are numbered in the order in which the structure lists them.", "The heat capacity and the diffusivity too are the vibrations' alone.", "Wavevectors q are in the reciprocal axes of the conventional cell.", "The values leave out spin–orbit coupling.", "The remaining notes are on the crystal's structure and ground state.", "In our tests on oxides, the gap in r²SCAN with a U missed measured ones by 0.5 eV on average, and was about as often too wide as too narrow.", "r²SCAN+U can choose the wrong magnetic order, or give one to a crystal that really has none."], "structure": {"cell": {"a": 5.121, "c": 13.84}, "sites": [["Ni", "3a", 0, 0, 0], ["Ni", "3a", 0, 0, 0.4944], ["Fe", "3a", 0, 0, 0.2048], ["Sb", "3a", 0, 0, 0.6981], ["O", "9b", 0.0356, 0.3519, 0.7664], ["O", "9b", 0.0374, 0.6773, 0.2686]], "relaxed_in": "r²SCAN+U (U = 2.4 eV on Ni and 2.5 eV on Fe)", "starting_structure": "a calculated one from the Alexandria database"}, "values": {"conductivity_W_per_m_K": 14, "conductivity_by_axis_W_per_m_K": {"a": 14, "b": 14, "c": 14}, "isotopically_pure_conductivity_W_per_m_K": 14, "conductivity_in_100_nm_grains_W_per_m_K": 7.5, "frequency_below_which_heat_is_carried_in_100_nm_grains_cm-1": {"50%": 105, "90%": 226}, "percent_of_heat_by_the_lowest_three_branches_in_100_nm_grains": 79, "lattice_thermal_diffusivity_mm2_per_s": 4.6, "isochoric_heat_capacity_MJ_per_m3_K": 3.0, "heat_carriers": {"median_free_path_nm": 76, "median_speed_km_per_s": 3.7, "median_lifetime_ps": 18, "percent_of_heat_capacity_that_carries_half_the_heat": 0.66}, "frequency_below_which_heat_is_carried_cm-1": {"50%": 74, "90%": 176}, "percent_of_heat_by_frequency_cm-1": {"0 to 50": 26, "50 to 75": 24, "75 to 100": 15, "100 to 125": 15, "125 to 150": 7, "150 to 175": 3, "175 to 200": 2, "200 to 225": 3, "225 to 250": 2, "over 250": 3}, "percent_of_heat_by_branch": {"1": 28, "2": 28, "3": 33, "4": 1, "5": 1, "6": 1, "7 to 30": 8}, "modes_that_carry_the_most_heat": [{"branch": 3, "at": "q = (1/11, 0, 0)", "equivalent_wavevectors": 6, "frequency_cm-1": 50, "speed_km_per_s": 7.2, "lifetime_ps": 64, "percent_of_heat": 8.6}, {"branch": 3, "at": "q = (0, 0, 1/3)", "equivalent_wavevectors": 2, "frequency_cm-1": 55, "speed_km_per_s": 6.7, "lifetime_ps": 99, "percent_of_heat": 5.3}, {"branch": 1, "at": "q = (1/11, 0, 0)", "equivalent_wavevectors": 6, "frequency_cm-1": 26, "speed_km_per_s": 3.8, "lifetime_ps": 88, "percent_of_heat": 3.3}, {"branch": 2, "at": "q = (1/11, 0, 0)", "equivalent_wavevectors": 6, "frequency_cm-1": 27, "speed_km_per_s": 4.0, "lifetime_ps": 76, "percent_of_heat": 3.1}, {"branch": 1, "at": "q = (0, 1/11, 1/3)", "equivalent_wavevectors": 6, "frequency_cm-1": 40, "speed_km_per_s": 3.7, "lifetime_ps": 83, "percent_of_heat": 3.0}, {"branch": 3, "at": "q = (1/11, 0, 1/3)", "equivalent_wavevectors": 6, "frequency_cm-1": 74, "speed_km_per_s": 6.8, "lifetime_ps": 22, "percent_of_heat": 2.7}, {"branch": 3, "at": "q = (1/11, 1/11, 0)", "equivalent_wavevectors": 6, "frequency_cm-1": 85, "speed_km_per_s": 6.9, "lifetime_ps": 22, "percent_of_heat": 2.2}, {"branch": 2, "at": "q = (0, 1/11, 1/3)", "equivalent_wavevectors": 6, "frequency_cm-1": 41, "speed_km_per_s": 3.9, "lifetime_ps": 52, "percent_of_heat": 2.0}], "heat_capacity_weighted_anharmonic_linewidth_percent_of_frequency": 1.3, "cubic_forces_at_classical_thermal_displacements_percent_of_harmonic": 15, "four_phonon_percent_of_heat_carrying_phonons_scattering": 3, "tunnelling_percent_of_conductivity": 2}, "ground_state": {"method": "r²SCAN+U", "program": "dft", "energy_above_hull_meV_per_atom": 21, "magnetic_order": "antiferromagnetic"}, "notes_on_the_results": {"notes": ["The conductivity would be 3% higher without four-phonon scattering, and unchanged in the relaxation-time approximation.", "Our own correction for the longest sound waves, which phono3py's mesh samples poorly, gives 15% of the conductivity.", "The grains' walls are taken to scatter every phonon. The conductivity in grains includes 0.23 W/(m K) of tunnelling, which was calculated again with the walls' scattering added to the modes' widths.", "By the fitted force constants, the lowest optical mode at Γ is 179 cm⁻¹, moving the atoms mostly along c, with 63% of its kinetic energy on Ni (41% on Ni1 and 22% on Ni2), 18% on Sb and 17% on Fe; and the lowest mode of the waves that double the cell, at q = (0, 0, 3/2), is 116 cm⁻¹, moving the atoms mostly perpendicular to c, with 46% of its kinetic energy on Sb, 31% on Ni (26% on Ni1) and 19% on O (12% on O1). A mode can be low because its atoms are heavy, so these shares needn't show which atom is held most loosely.", "A separate calculation of its harmonic spectrum, by frozen waves, found no imaginary mode at its own wavevectors."]}, "run_times": {"this_property": ["Drawing of randomly displaced supercells: 3 s on 4 vCPUs (AMD EPYC).", "r²SCAN+U single point, 74 runs (spin-polarised): from 15 s (60 atoms, 6 k-points) to 74 s (100 atoms, 2×2×2 k-mesh) on 16 vCPUs (AMD EPYC), summing to 42 min.", "PBEsol+U single point (20 atoms, 49 k-points, spin-polarised): 11 s on 4 vCPUs (AMD EPYC).", "PBEsol+U single point (20 atoms, 242 k-points, spin-polarised): 15 s on 16 vCPUs (AMD EPYC).", "PBEsol+U relaxation (20 atoms, 49 k-points, spin-polarised, 5 steps): 12 s on 16 vCPUs (AMD EPYC).", "PBEsol+U single point with band energies, 3 runs (20 atoms, 242 k-points, spin-polarised): from 20 s (bands at 47 k-points) to 24 s (bands at 56 k-points) on 16 vCPUs (AMD EPYC), summing to 64 s.", "PBEsol+U DFPT permittivity and Born charges with their ground state (20 atoms, 81 k-points, further k-points of its own for the field's response, spin-polarised): 51 s on 16 vCPUs (AMD EPYC).", "phono3py and FourPhonon, phonon Boltzmann transport with three-phonon scattering and randomly sampled four-phonon processes, after a fit of force constants to given forces (10 atoms, 1,089 three-phonon q-points): 4.3 min on 16 vCPUs (AMD EPYC).", "Together these used 13 vCPU-hours."]}}